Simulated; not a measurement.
{"formula": "LiPbBrCl2", "space_group": "Cmcm", "property": "band gap", "method": {"name": "HSE06, without phonons or spin–orbit coupling, but for the values that name the coupling", "program": "dft", "known_error": "In our tests on 56 compounds of Tl, Pb or Bi, HSE06 without spin–orbit coupling missed the measured gap by 0.5 eV on average, and was usually too wide."}, "notes": ["HSE06's band edges were sought on its k-mesh, at points where the ground state's bands lie at or near their edges, and where its own levels pointed to a narrower gap. So a place that symmetry doesn't fix is usually taken from those bands, and is only rough.", "The change that spin–orbit coupling makes to the gap is from HSE06 made self-consistent with it.", "If this is a halide perovskite, its gap with the coupling is far too narrow: in our tests by 0.5 eV with germanium, and in static cubic cells by 1.1 to 2.1 with tin and 1.5 with lead.", "Coordinates of k are in the reciprocal axes of the conventional cell."], "structure": {"cell": {"a": 4.163, "b": 15.956, "c": 7.706}, "sites": [["Li", "4a", 0, 0, 0], ["Pb", "4c", 0, 0.3126, 0.25], ["Br", "4c", 0, 0.4953, 0.25], ["Cl", "8f", 0, 0.1544, 0.4959]], "relaxed_in": "r²SCAN+rVV10", "starting_structure": "a calculated one from the Alexandria database"}, "values": {"band_gap_eV": 4.38, "gap_type": "indirect", "valence_top_at": "zone-boundary point k = (0, 1, 0)", "conduction_bottom_at": "near k = (0.35, 1, 0)", "least_direct_gap_eV": 4.65, "least_direct_gap_at": "near k = (0.35, 1, 0)", "band_gap_with_spin_orbit_eV": 3.98, "least_direct_gap_with_spin_orbit_eV": 4.04}, "ground_state": {"method": "r²SCAN+rVV10", "program": "dft", "energy_above_hull_meV_per_atom": 52, "band_gap_eV": 3.78, "band_gap_with_spin_orbit_eV": 3.39, "magnetic_order": "none"}, "run_times": {"this_property": ["HSE06 single point with band energies, 2 runs (10 atoms, 36 k-points): 10 s (bands at 1 k-point) and 26 s (bands at 7 k-points) on 16 vCPUs (Intel Xeon).", "HSE06+SOC single point with band energies (10 atoms, 36 k-points, bands at 1 k-point): 64 s on 16 vCPUs (AMD EPYC).", "Together these used 27 vCPU-minutes."]}}